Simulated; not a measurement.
{"formula": "KOH·4H2O", "space_group": "P2_1/c", "property": "spin–orbit splittings at the band edges", "method": {"name": "r²SCAN with spin–orbit coupling", "program": "dft", "known_error": "In our tests on 11 semiconductors with no atom heavier than tellurium, r²SCAN's split-off energies were typically 5% under the measured ones (in Carrier and Wei, arXiv:cond-mat/0403409), while its gaps are usually too narrow, and its spin splittings have had only one test against measurement (Sakano et al., arXiv:1205.3005)."}, "notes": ["The bands, and so the gap, were made self-consistent with spin–orbit coupling, with no atom moved.", "The crystal has an inversion, which with time reversal keeps every level twofold, so no band's spins are split.", "Coordinates of k are in the reciprocal axes of the conventional cell.", "The remaining notes are on the crystal's structure and ground state.", "The gap in r²SCAN+rVV10 is typically 20 to 30% too narrow, by our tests."], "structure": {"cell": {"a": 6.83, "b": 10.943, "c": 7.088, "beta": 98.21}, "sites": [["K", "4e", 0.0836, 0.1566, 0.1485], ["O", "4e", 0.0506, 0.0775, 0.7773], ["O", "4e", 0.1575, 0.6633, 0.0562], ["O", "4e", 0.3415, 0.1836, 0.4778], ["O", "4e", 0.3735, 0.6353, 0.5143], ["O", "4e", 0.4301, -0.0008, 0.717], ["H", "4e", 0.0298, 0.6027, 0.8426], ["H", "4e", 0.1789, 0.0552, 0.7431], ["H", "4e", 0.2393, 0.7364, 0.0458], ["H", "4e", 0.2535, 0.5998, 0.1094], ["H", "4e", 0.3849, 0.12, 0.5757], ["H", "4e", 0.4471, 0.2451, 0.4866], ["H", "4e", 0.3928, 0.5871, 0.3983], ["H", "4e", 0.4388, 0.585, 0.6239], ["H", "4e", 0.4767, 0.0483, 0.344]], "relaxed_in": "r²SCAN+rVV10", "starting_structure": "a measured one from the Crystallography Open Database"}, "values": {"r²SCAN_gap_without_the_coupling_eV": 5.47, "r²SCAN_gap_with_the_coupling_eV": 5.47, "valence_top_at": "zone-boundary point k = (0, 0.5, 0.5)", "conduction_bottom_at": "Γ", "valence_spin_splitting_meV": 0, "valence_spin_splitting_coefficient_α_eV_Å": 0, "conduction_spin_splitting_meV": 0, "conduction_spin_splitting_coefficient_α_eV_Å": 0}, "ground_state": {"method": "r²SCAN+rVV10", "program": "dft", "energy_above_hull_meV_per_atom": 0, "magnetic_order": "none"}, "notes_on_the_results": {"notes": ["Without the coupling, neither edge is a threefold level that lies clear of the other bands, so no split-off energy is given.", "The remaining notes are on the crystal's structure and ground state.", "Its volume ends 6% smaller than in the measured structure from which it began. The calculation leaves out thermal and zero-point expansion."]}, "run_times": {"this_property": ["r²SCAN single point, 2 runs (60 atoms): 9 s (24 k-points) and 17 s (84 k-points) on 16 vCPUs (AMD EPYC).", "r²SCAN single point with band energies, 2 runs (60 atoms, 24 k-points): 15 s (bands at 31 k-points) and 68 s (bands at 70 k-points) on 16 vCPUs (AMD EPYC).", "r²SCAN+SOC single point with band energies (60 atoms, 24 k-points, with a search for the band edges over many further k-points): 28 s on 16 vCPUs (AMD EPYC).", "Together these used 37 vCPU-minutes."]}}